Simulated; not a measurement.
{"formula": "Zr3Cu2", "space_group": "P4/mmm", "property": "relaxed structure and formation energy", "method": {"name": "r²SCAN", "program": "dft", "known_error": "On alloys and other crystals with few anions or none in our tests, it missed measured formation enthalpies by 0.05 eV per atom and volumes by 1.5% on average. Its competing phases and elements may have used any of our builds. Put on one zero, their energies agreed within 0.13 meV per atom in nine of ten, but about one magnetic run in fifty ended in another state."}, "notes": ["A learned potential took the relaxation's first steps, and DFT finished it. No distortion of lower symmetry was looked for, except any that an order of spins or orbitals brings, so the crystal may be unstable against one.", "The hull is built from a list of measured and predicted phases of these elements, in the same method. Most of those were relaxed by a learned potential and then loosely by DFT, which in a few left the potential's cell as it was.", "In our tests the cohesive energies of 22 transition metals missed by 0.4 eV per atom on average, and a compound carries its elements' errors in proportion.", "The states at the Fermi level are averaged over about 0.1 eV.", "A label such as Zr1 counts that element's sites, in the structure's order.", "The formation energy is relative to ω-Zr (lower in r²SCAN than its usual form) and fcc Cu.", "r²SCAN can give a metal moments that are too large, or that the real one lacks, and can choose the wrong order."], "caution": "Some of these results are doubtful; see the notes after them.", "values": {"formation_energy_eV_per_atom": -0.093, "energy_above_hull_meV_per_atom": 49, "cohesive_energy_eV_per_atom": 5.07, "band_gap_eV": 0.0, "states_at_fermi_level_per_eV_per_atom": 0.64, "unenhanced_sommerfeld_coefficient_mJ_per_K2_per_mol_of_atoms": 1.51, "density_g_per_cm3": 7.18, "volume_Å3_per_atom": 18.54, "magnetic_order": "ferromagnetic", "kind_of_order_is_decided_in_this_method": false, "net_moment_μB_per_formula_unit": 1.3, "dimensions_of_bonding": 3, "is_polar": false, "nearest_neighbours_Å": {"Zr–Cu": 2.81, "Zr–Zr": 3.18}, "neighbours": {"Zr1": "8 Cu at 2.81 Å and 6 Zr (4 at 3.25 and 2 at 3.26 Å)", "Zr2": "12 Zr (8 at 3.18 and 4 at 3.25 Å) [cuboctahedron]", "Zr3": "8 Cu (4 at 2.83 and 4 at 2.85 Å) and 6 Zr (4 at 3.25, 1 at 3.26 and 1 at 3.31 Å)", "Zr4": "4 Cu at 2.82 Å and 9 Zr (4 at 3.18, 4 at 3.25 and 1 at 3.31 Å)", "Cu1": "8 Zr (4 at 2.81 and 4 at 2.83 Å) and 6 Cu (1 at 3.21, 4 at 3.25 and 1 at 3.33 Å)", "Cu2": "8 Zr (4 at 2.82 and 4 at 2.85 Å) and 5 Cu (4 at 3.25 and 1 at 3.33 Å)"}, "lowest_mixture_of_other_formulas": [{"formula": "Zr2Cu", "space_group": "I4/mmm", "share_of_atoms": 0.739, "formation_energy_eV_per_atom": -0.128, "structure_is_from": "the Materials Project"}, {"formula": "Zr7Cu10", "space_group": "Cmce", "share_of_atoms": 0.262, "formation_energy_eV_per_atom": -0.183, "structure_is_from": "the Materials Project"}], "energy_above_that_mixture_meV_per_atom": 49}, "structure": {"cell": {"a": 3.253, "c": 17.517}, "sites": [["Zr", "1a", 0, 0, 0], ["Zr", "1d", 0.5, 0.5, 0.5], ["Zr", "2g", 0, 0, 0.1861], ["Zr", "2g", 0, 0, 0.375], ["Cu", "2h", 0.5, 0.5, 0.0916], ["Cu", "2h", 0.5, 0.5, 0.2817]], "relaxed_in": "r²SCAN", "before_relaxation": {"source": "a calculated one from the Alexandria database", "space_group": "P4/mmm", "cell": {"a": 3.252, "c": 17.738}, "sites": [["Zr", "1a", 0, 0, 0], ["Zr", "1d", 0.5, 0.5, 0.5], ["Zr", "2g", 0, 0, 0.1862], ["Zr", "2g", 0, 0, 0.3774], ["Cu", "2h", 0.5, 0.5, 0.0926], ["Cu", "2h", 0.5, 0.5, 0.2824]]}}, "notes_on_the_results": {"notes": ["Another structure of this formula, one from Alexandria in space group I4/mmm, lies 15 meV per atom above the crystal.", "The magnetic order is undecided, since the lowest states are too close to rank with confidence."]}, "run_times": {"relaxation_and_ground_state": ["The learned potential PET-MAD, first guess at the structure, which DFT may not use (10 atoms): 9 s on 4 vCPUs (AMD EPYC).", "r²SCAN single point, 6 runs (10 atoms): from 17 s (288 k-points, light settings) to 72 s (288 k-points, spin-polarised, light settings) on 4 vCPUs (Intel Xeon), summing to 3.8 min.", "r²SCAN single point, 8 runs (spin-polarised): from 21 s (10 atoms, 484 k-points) to 80 s (40 atoms, 108 k-points, light settings) on 16 vCPUs, summing to 5.6 min.", "r²SCAN relaxation, 2 runs (10 atoms, spin-polarised, 5 steps): 11 s (196 k-points) and 52 s (484 k-points) on 16 vCPUs.", "r²SCAN single point, 6 runs (20 atoms, 144 k-points, spin-polarised, light settings): 65 s to 5.7 min each on 16 vCPUs (Intel Xeon), summing to 15 min.", "r²SCAN single point with band energies (10 atoms, 484 k-points, bands at 141 k-points, spin-polarised): 22 s on 16 vCPUs (Intel Xeon).", "Together these used 6.1 vCPU-hours."]}}